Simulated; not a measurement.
{"formula": "VAlB4", "space_group": "Immm", "property": "relaxed structure and formation energy", "method": {"name": "r²SCAN", "program": "dft", "known_error": "On magnetic metals in our tests, it missed measured formation enthalpies by 0.08 eV per atom and volumes by 2% on average. Its competing phases and elements may have used any of our builds. Put on one zero, their energies agreed within 0.13 meV per atom in nine of ten, but about one magnetic run in fifty ended in another state."}, "notes": ["A learned potential took the relaxation's first steps, and DFT finished it. No distortion of lower symmetry was looked for, except any that an order of spins or orbitals brings, so the crystal may be unstable against one.", "The hull is built from a list of measured and predicted phases of these elements, in the same method. Most of those were relaxed by a learned potential and then loosely by DFT, which in a few left the potential's cell as it was.", "In our tests the cohesive energies of 22 transition metals missed by 0.4 eV per atom on average, and a compound carries its elements' errors in proportion.", "The states at the Fermi level are averaged over about 0.1 eV.", "The formation energy is relative to bcc V, fcc Al and α-rhombohedral B.", "Our list of phases has no other structure of this formula, so none was compared.", "r²SCAN can give a metal moments that are too large, or that the real one lacks, and can choose the wrong order."], "structure": {"cell": {"a": 2.958, "b": 5.122, "c": 6.447}, "sites": [["V", "2a", 0, 0, 0], ["Al", "2c", 0.5, 0.5, 0], ["B", "8l", 0, 0.3348, 0.2485]], "relaxed_in": "r²SCAN", "before_relaxation": {"source": "a calculated one from the Alexandria database", "space_group": "Immm", "cell": {"a": 2.962, "b": 5.141, "c": 6.419}, "sites": [["V", "2a", 0, 0, 0], ["Al", "2c", 0.5, 0.5, 0], ["B", "8l", 0, 0.3353, 0.2484]]}}, "values": {"formation_energy_eV_per_atom": -0.397, "energy_above_hull_meV_per_atom": 22, "cohesive_energy_eV_per_atom": 5.9, "band_gap_eV": 0.0, "states_at_fermi_level_per_eV_per_atom": 0.21, "unenhanced_sommerfeld_coefficient_mJ_per_K2_per_mol_of_atoms": 0.5, "density_g_per_cm3": 4.12, "volume_Å3_per_atom": 8.14, "magnetic_order": "antiferromagnetic", "kind_of_order_is_decided_in_this_method": true, "net_moment_μB_per_formula_unit": 0.0, "dimensions_of_bonding": 3, "is_polar": false, "nearest_neighbours_Å": {"B–B": 1.69, "Al–B": 2.34, "V–B": 2.35}, "neighbours": {"V": "12 B at 2.35 Å, 4 Al at 2.96 Å and 2 V at 2.96 Å", "Al": "12 B (8 at 2.34 and 4 at 2.36 Å), 4 V at 2.96 Å and 2 Al at 2.96 Å", "B": "3 B (1 at 1.69 and 2 at 1.72 Å), 3 Al (2 at 2.34 and 1 at 2.36 Å) and 3 V at 2.35 Å"}, "lowest_mixture_of_other_formulas": [{"formula": "VB2", "space_group": "P6/mmm", "share_of_atoms": 0.5, "formation_energy_eV_per_atom": -0.774, "structure_is_from": "the Materials Project"}, {"formula": "Al23B50", "space_group": "P-1", "share_of_atoms": 0.487, "formation_energy_eV_per_atom": -0.065, "structure_is_from": "the Materials Project"}, {"formula": "Al", "share_of_atoms": 0.013}], "energy_above_that_mixture_meV_per_atom": 22}, "notes_on_the_results": {"notes": ["The relaxed crystal is itself among the listed phases, one from Alexandria.", "Its electrons could fill whole bands, but these overlap the next by at least 0.77 eV."]}, "run_times": {"relaxation_and_ground_state": ["The learned potential PET-OMat, first guess at the structure, which DFT may not use (6 atoms): 10 s on 4 vCPUs (AMD EPYC).", "r²SCAN single point, 7 runs: from 6 s (6 atoms, 192 k-points, spin-polarised) to 18 s (6 atoms, 1,728 k-points, spin-polarised) on 4 vCPUs (AMD EPYC), summing to 78 s.", "r²SCAN single point, 7 runs (spin-polarised): from 5 s (12 atoms, 432 k-points, light settings) to 30 s (24 atoms, 288 k-points, light settings) on 16 vCPUs, summing to 79 s.", "r²SCAN relaxation, 2 runs (spin-polarised, 6 steps): 9 s (6 atoms, 864 k-points) and 13 s (12 atoms, 384 k-points) on 16 vCPUs (AMD EPYC).", "r²SCAN single point with band energies (12 atoms, 972 k-points, bands at 636 k-points, spin-polarised): 19 s on 16 vCPUs (AMD EPYC).", "Together these used 38 vCPU-minutes."]}}